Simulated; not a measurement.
{"formula": "Rh14IrZn", "space_group": "Amm2", "property": "orbital make-up of the electronic states", "method": {"name": "r²SCAN, with Löwdin's projections of the states", "program": "our DFT code", "known_error": "In our tests on 61 crystals, our DFT code and VASP agreed within 0.05 eV on a centre and 1 point on a share nine times in ten, but another choice of orbitals often changes a share by 10 to 60% of itself, and typically moves a centre by 0.1 eV, or by 0.3 for an early metal's d and 0.7 for a metal's p."}, "notes": ["Our DFT code projects the states on free atoms' orbitals, made orthogonal by Löwdin's method, and our own script averages over energy, so counts and shares are approximate.", "A shell's centre is the mean energy of the middle 80% of its filled states, over all its element's atoms, and its marks are the means around their 10% and 90% points. Its count includes its share of the bonds, so a formally empty shell has one too.", "In our tests against measurement (in arXiv:1505.05245 and arXiv:2007.11150), r²SCAN put the d states of Zn and Cd 1.6 to 3.2 eV too high.", "Energies are from the Fermi level, and states are counted down to −12 eV, or −17 for Zn 3d. A shell may have gaps between its marks, so its centre is a mean and needn't be a level. Weight in a distant band can pull a mark far out, and the centre too.", "Densities of states are of both spins, and are converged to about 5%, except beside narrow peaks and in dips. Those at the Fermi level are averaged over about 0.1 eV, so beside a steep edge they take in its tail.", "The rest of the states lies in shells that aren't named, such as most elements' outer s, or in no orbital, as between the atoms. Most metals' empty p shells aren't projected on, so their neighbours' counts and shares take in part of that weight.", "These states are calculated without spin–orbit coupling, which would split Ir 5d."], "values": {"filled_shells": {"Rh 4d": {"electrons_per_atom": 8.2, "centre_eV": -3.08, "lower_mark_eV": -5.5, "upper_mark_eV": -0.7}, "Ir 5d": {"electrons_per_atom": 7.9, "centre_eV": -3.46, "lower_mark_eV": -5.9, "upper_mark_eV": -0.7}, "Zn 3d": {"electrons_per_atom": 10.0, "centre_eV": -7.13, "lower_mark_eV": -7.3, "upper_mark_eV": -5.9}}, "states_at_the_fermi_level_per_eV_per_atom": 1.22, "mean_states_per_eV_per_atom_in_ranges_from_the_fermi_level": {"−1.5 to 0 eV": 1.2, "−0.3 to 0 eV": 1.2, "0 to 0.3 eV": 1.34, "0 to 1.5 eV": 0.97}, "shares_at_the_fermi_level_percent": {"Rh 4d": 90, "Ir 5d": 5, "the rest": 5}, "states_at_the_fermi_level_per_eV_per_atom_of_its_element": {"Rh 4d": 1.26, "Ir 5d": 1.02, "Zn 3d": 0.024}}, "structure": {"cell": {"a": 8.767, "b": 5.382, "c": 9.321}, "sites": [["Rh", "2a", 0, 0, 0.0003], ["Rh", "2a", 0, 0, 0.5], ["Rh", "4c", 0.2496, 0, 0.1665], ["Rh", "4c", 0.2517, 0, 0.6673], ["Rh", "4d", 0, 0.2499, 0.2502], ["Rh", "4e", 0.5, 0.2483, 0.5847], ["Rh", "8f", 0.2519, 0.2495, 0.9163], ["Ir", "2b", 0.5, 0, 0.8318], ["Zn", "2b", 0.5, 0, 0.3333]], "relaxed_in": "r²SCAN", "starting_structure": "a calculated one from the Alexandria database"}, "ground_state": {"method": "r²SCAN", "program": "our DFT code", "energy_above_hull_meV_per_atom": 36, "magnetic_order": "none"}, "notes_on_the_results": {"notes": ["Within 1.5 eV of the Fermi level the density of states, per eV and atom and averaged over about 0.1 eV, is highest (1.59) at +0.55 eV. Within 1.5 eV of the Fermi level it is lowest (0.23) at +1.40 eV."]}, "run_times": {"this_property": ["Our DFT code, r²SCAN single point with density of states (16 atoms, 256 k-points, 1,568-point k-mesh for the density of states): 3.3 min on 16 vCPUs (Intel Xeon)."]}}